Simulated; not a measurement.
{"subject": "A step of wet etching: the Si–Si bond of SiH₂(OH)–SiH₂PH₂, attacked in water by OH⁻, with 3 further water molecules", "context": "The cluster is a free molecule that stands for one site of phosphorus-doped silicon, with no lattice to hold it. The etchant is met in TMAH, KOH and ammonia baths. Clusters and etchants are crossed systematically, so this needn't be a workable etch, and one step's rate isn't a film's etch rate.", "cluster_smiles": "O[SiH2:1][SiH2:2]P", "etchant_smiles": "[OH-:3]", "numbered_atoms": "1 is the centre, 2 leaves it, and 3 or an atom like it attacks. Protons on N, O, S and halogens are free to move, so the names are of the starting forms.", "total_charge": -1, "method": {"search": "A learned potential (OrbMol-v2), with a correction for the solvent that we fitted to DFT, searched at random for the complexes, intermediates and saddles, with protons passing directly or by way of the other molecules. It kept only paths on which the named etchant breaks the named bond, though a water may bind the centre too, and which leave the cluster's other bonds whole. So an attack by another of the molecules, on another bond or on a capping group may be faster. Most of that search ran on a quicker network that we taught to copy the potential, which then refined the lowest. All structures are closed shells, so no path by way of radicals, or of the solid's own electrons and holes, was searched.", "structures_and_vibrations": "B3LYP-D4 in PySCF, in a C-PCM continuum of water with SMD's radii (but at least 2 Å for metals), then converged the lowest candidates, followed each saddle downhill to both its ends by relaxations in short steps, and gave the vibrations, by differences of its forces. Its basis is def2-SVP on H to F, and def2-TZVP on heavier atoms without the main groups' f functions, with diffuse functions on N, chalcogens and halogens. Every structure, vibration and energy here is from DFT or beyond. ", "energies": "Final energies are single points by PySCF, in the def2-TZVPD basis with density fitting, in SMD's continuum of water at 25 °C, with SMD18's radii for Br and I and at least 2 Å for each metal. Elements past Kr have def2's scalar-relativistic core potentials, and there is no other relativity, no spin–orbit coupling and no counterpoise correction. The second continuum is C-PCM, with 1.2 times the van der Waals radii (1.32 Å for H, and at least 2.4 Å for metals) and no surface tensions. The values in a vacuum are on the same structures. There most ions with two or more negative charges don't bind their last electrons, which only the basis holds in. CCSD(T) is a composite estimate of its basis limit in a vacuum, with ωB97M-V's solvation energy added: Hartree–Fock in quadruple zeta, MP2's correlation extrapolated from triple and quadruple zeta (both by PySCF), and Psi4's DLPNO-CCSD(T) less its local MP2 in triple zeta, with its normal cut-offs, but for a tight one on pairs and looser ones on triples. The bases are jun-cc-pV(n+d)Z for H, B to F and Al to Cl, cc-pwCVnZ for the d block, and aug-cc-pwCVnZ less its highest diffuse shell for the heavier p block, with core potentials from Cu on. The d block's outer cores and the heavier p block's d shells are correlated, and other cores are frozen. On 14 small reactions of ours, the local approximation was 0.014 eV (0.6% of their mean size) from canonical CCSD(T) on average, and at most 0.04 eV (3%), and bound every complex a little too weakly.", "charges_and_bond_orders": "Charges, Wiberg's bond orders (both in intrinsic atomic orbitals) and frontier levels are ωB97M-V's in SMD. Atoms are numbered by their lines in that point's own structure, and angles are in degrees.", "free_energies": "A free energy adds to each method's energy the zero-point and thermal terms of a rigid rotor and harmonic oscillator, with Grimme's free-rotor entropy for soft modes, at 1 mol/L. Each state is the lowest arrangement that was found for it, with no symmetry number or entropy of conformers, so values are for one bond. Changes of conformer and of hydrogen bonds, the moves of protons away from an intermediate's centre or within the reactants' and products' complexes, and a metal's uptake of water are all taken to be fast.", "barriers_and_rates": "The barrier is the largest rise in free energy along the path, from the separate reactants, their complex, or any intermediate that is reached before that rise's top. B3LYP-D4, with estimated thermal terms, judges which minima off the path are so reached. But where such a minimum seemed deep enough to raise the barrier, and its way in lay within about 30 kJ/mol of that top, ωB97M-V at 25 °C settles it for all methods. Every method's barrier is along the path that is lowest by ωB97M-V, which needn't be its own lowest. Rates are Eyring's, with no tunnelling or recrossing. The continuum is that of pure water at 25 °C at every temperature, which is a rough stand-in for a hot or concentrated bath, and its own entropy is counted in the energy. Bringing molecules together costs a gas's entropy here, so a barrier from the separate reactants probably grows too fast with temperature, by roughly 15 kJ/mol in 100 K, and these rates give no reliable activation energy."}, "known_errors": "These calculations missed their check against measurements, in every method. On 31 measured rates of molecules in water, ωB97M-V's barriers are 13 kJ/mol (17%) off on average, which is over a hundredfold in rate. It orders 49 of 53 clearly different pairs of molecules' rates rightly, but its differences are about as far off as the measured ones are large. Against 19 etch rates of Si, Ge and their compounds, each taken as one site's barrier, it's 27 kJ/mol (30%) off, and orders only 16 of 21 clear pairs rightly, so it doesn't predict selectivities. Its 22 activation energies are 30 kJ/mol (51%) too low on average. No molecule tested an oxidation, fluoride's attack on Si, or any bond of Si or Ge but Si–O, and nothing tested HfO₂, ZrO₂, a low-k film or any III–V compound but AlN. For Si–Si and Si–H bonds, ωB97M-V's barriers are 4 kJ/mol (5%) off on average against five etch rates of silicon, in baths with no oxidant. Water's own path also runs in such a bath, so a barrier above water's doesn't mean that this etchant slows the step. In our own tests, three new searches in place of the one, with an earlier and less thorough way of following them up, moved 102 barriers by 4 kJ/mol (6%) on average, 13 of them by over 10, and by at most 26. Converging and vibrating the structures again in a triple-zeta basis on every atom moved 21 smaller cases' barriers by 1.2 kJ/mol (1.4%) on average, and by at most 4. The forces leave out the grid's response. Adding it, on a finer grid, moved 34 structures' free energies by 0.3 kJ/mol on average (0.4% of a typical barrier), and by at most 3.", "separate_reactants": {"about": "The zero of every level is the cluster alone at 1 mol/L, and the etchant together with its waters at 1 mol/L, each in the continuum.", "cluster": {"centre": "Si2", "centre's_charge": 0.87, "centre's_neighbours": [{"atoms": "Si2–Si3", "group": "SiH₂(P), which leaves", "length_ang": 2.347, "bond_order": 0.95, "charge": 0.33}, {"atoms": "Si2–O1", "group": "OH", "length_ang": 1.67, "bond_order": 0.74, "charge": -0.91, "hydrogen_bonds_accepted": 0, "angle_from_the_leaving_atom": 110}, {"atoms": "Si2–H6", "group": "H", "length_ang": 1.484, "bond_order": 0.93, "charge": -0.15, "angle_from_the_leaving_atom": 114}, {"atoms": "Si2–H7", "group": "H", "length_ang": 1.489, "bond_order": 0.9, "charge": -0.18, "angle_from_the_leaving_atom": 109}], "highest_filled_eV": -9.027, "lowest_empty_eV": 0.792}, "etchant_with_its_waters": {"molecules": "OH⁻ + 3 H₂O", "highest_filled_eV": -9.85}}, "mechanism": "associative: the centre takes a new group, and the bond breaks afterwards", "lowest_path_found": [{"point": "the reactants' complex", "molecules": "Si₂H₆PO⁻ + 4 H₂O", "free_energy_at_25_C_kJ_per_mol": {"ωB97M-V": -13.6, "PBE0-D3(BJ)": -15.2, "r²SCAN-D4": -18.5, "LC-ωPBE-D3(BJ)": -9.9, "CCSD(T)": -16.8, "ωB97M-V in C-PCM": -14.4}, "energy_without_thermal_terms_by_ωB97M-V_kJ_per_mol": -77.9, "centre": "Si2", "centre's_charge": 0.87, "centre's_neighbours": [{"atoms": "Si2–Si3", "group": "SiH₂(P), which leaves", "length_ang": 2.358, "bond_order": 0.92, "charge": 0.3}, {"atoms": "Si2–O1", "group": "O", "length_ang": 1.615, "bond_order": 0.9, "charge": -1.03, "hydrogen_bonds_accepted": 3, "angle_from_the_leaving_atom": 111}, {"atoms": "Si2–H10", "group": "H", "length_ang": 1.5, "bond_order": 0.88, "charge": -0.2, "angle_from_the_leaving_atom": 109}, {"atoms": "Si2–H11", "group": "H", "length_ang": 1.5, "bond_order": 0.88, "charge": -0.2, "angle_from_the_leaving_atom": 106}], "imaginary_modes_counted_as_real_per_cm": ["9i"]}, {"point": "saddle 1", "what": "Between the two ends of its descents, Si2–O5 forms, H9 moves from O7 to O1 and H22 moves from O5 to O7.", "unstable_mode_per_cm": "126i", "that_mode_mostly_changes": ["Si2–O5"], "free_energy_at_25_C_kJ_per_mol": {"ωB97M-V": 38.7, "PBE0-D3(BJ)": 42.6, "r²SCAN-D4": 35.0, "LC-ωPBE-D3(BJ)": 45.8, "CCSD(T)": 43.8, "ωB97M-V in C-PCM": 31.4}, "energy_without_thermal_terms_by_ωB97M-V_kJ_per_mol": -36.9, "centre": "Si2", "centre's_charge": 0.88, "centre's_neighbours": [{"atoms": "Si2–Si3", "group": "SiH₂(P), which leaves", "length_ang": 2.338, "bond_order": 0.93, "charge": 0.33}, {"atoms": "Si2–O1", "group": "OH", "length_ang": 1.675, "bond_order": 0.74, "charge": -0.93, "hydrogen_bonds_accepted": 0, "angle_from_the_leaving_atom": 117}, {"atoms": "Si2–O5", "group": "OH", "length_ang": 2.372, "bond_order": 0.18, "charge": -0.9, "hydrogen_bonds_accepted": 2, "angle_from_the_leaving_atom": 77}, {"atoms": "Si2–H10", "group": "H", "length_ang": 1.489, "bond_order": 0.88, "charge": -0.2, "angle_from_the_leaving_atom": 117}, {"atoms": "Si2–H11", "group": "H", "length_ang": 1.516, "bond_order": 0.84, "charge": -0.24, "angle_from_the_leaving_atom": 103}], "other_changing_bonds": [{"atoms": "O5–H22", "length_ang": 1.505, "bond_order": 0.22}, {"atoms": "O7–H22", "length_ang": 1.037, "bond_order": 0.64}]}, {"point": "intermediate 1", "what": "an adduct", "molecules": "Si₂H₈PO₂⁻ + 3 H₂O", "free_energy_at_25_C_kJ_per_mol": {"ωB97M-V": 13.9, "PBE0-D3(BJ)": 20.5, "r²SCAN-D4": 17.8, "LC-ωPBE-D3(BJ)": 20.8, "CCSD(T)": 18.3, "ωB97M-V in C-PCM": 9.4}, "energy_without_thermal_terms_by_ωB97M-V_kJ_per_mol": -61.4, "centre": "Si2", "centre's_charge": 0.9, "centre's_neighbours": [{"atoms": "Si2–Si3", "group": "SiH₂(P), which leaves", "length_ang": 2.374, "bond_order": 0.89, "charge": 0.27}, {"atoms": "Si2–O1", "group": "OH", "length_ang": 1.852, "bond_order": 0.47, "charge": -0.92, "hydrogen_bonds_accepted": 1, "angle_from_the_leaving_atom": 91}, {"atoms": "Si2–O5", "group": "OH", "length_ang": 1.838, "bond_order": 0.49, "charge": -0.94, "hydrogen_bonds_accepted": 1, "angle_from_the_leaving_atom": 93}, {"atoms": "Si2–H10", "group": "H", "length_ang": 1.497, "bond_order": 0.88, "charge": -0.21, "angle_from_the_leaving_atom": 115}, {"atoms": "Si2–H11", "group": "H", "length_ang": 1.49, "bond_order": 0.88, "charge": -0.2, "angle_from_the_leaving_atom": 124}], "imaginary_modes_counted_as_real_per_cm": ["30i"]}, {"point": "saddle 2", "what": "Between the two ends of its descents, Si2–Si3 breaks.", "unstable_mode_per_cm": "104i", "that_mode_mostly_changes": ["Si2–Si3"], "free_energy_at_25_C_kJ_per_mol": {"ωB97M-V": 11.1, "PBE0-D3(BJ)": 18.2, "r²SCAN-D4": 14.1, "LC-ωPBE-D3(BJ)": 31.3, "CCSD(T)": 15.3, "ωB97M-V in C-PCM": 0.9}, "energy_without_thermal_terms_by_ωB97M-V_kJ_per_mol": -59.4, "note": "By ωB97M-V, with the thermal terms, it lies under a neighbouring minimum, and so is no barrier from that side.", "centre": "Si2", "centre's_charge": 1.14, "centre's_neighbours": [{"atoms": "Si2–Si3", "group": "SiH₂(P), which leaves", "length_ang": 2.727, "bond_order": 0.56, "charge": 0.02}, {"atoms": "Si2–O1", "group": "OH", "length_ang": 1.702, "bond_order": 0.66, "charge": -0.88, "hydrogen_bonds_accepted": 1, "angle_from_the_leaving_atom": 92}, {"atoms": "Si2–O5", "group": "OH", "length_ang": 1.736, "bond_order": 0.58, "charge": -0.92, "hydrogen_bonds_accepted": 1, "angle_from_the_leaving_atom": 174}, {"atoms": "Si2–H10", "group": "H", "length_ang": 1.489, "bond_order": 0.84, "charge": -0.23, "angle_from_the_leaving_atom": 82}, {"atoms": "Si2–H11", "group": "H", "length_ang": 1.487, "bond_order": 0.85, "charge": -0.22, "angle_from_the_leaving_atom": 81}]}, {"point": "intermediate 2", "what": "an intermediate with the bond broken and a new group on the centre", "molecules": "SiH₄O₂ + SiH₄P⁻ + 3 H₂O", "free_energy_at_25_C_kJ_per_mol": {"ωB97M-V": -15.0, "PBE0-D3(BJ)": -9.3, "r²SCAN-D4": -12.8, "LC-ωPBE-D3(BJ)": 7.5, "CCSD(T)": -9.3, "ωB97M-V in C-PCM": -25.7}, "energy_without_thermal_terms_by_ωB97M-V_kJ_per_mol": -89.8, "centre": "Si2", "centre's_charge": 1.36, "centre's_neighbours": [{"atoms": "Si2–Si3", "group": "SiH₂(P), which leaves", "length_ang": 4.119, "bond_order": 0, "charge": -0.18}, {"atoms": "Si2–O1", "group": "OH", "length_ang": 1.642, "bond_order": 0.78, "charge": -0.95, "hydrogen_bonds_accepted": 0, "angle_from_the_leaving_atom": 103}, {"atoms": "Si2–O5", "group": "OH", "length_ang": 1.654, "bond_order": 0.75, "charge": -0.91, "hydrogen_bonds_accepted": 1, "angle_from_the_leaving_atom": 48}, {"atoms": "Si2–H10", "group": "H", "length_ang": 1.484, "bond_order": 0.86, "charge": -0.22, "angle_from_the_leaving_atom": 69}, {"atoms": "Si2–H11", "group": "H", "length_ang": 1.478, "bond_order": 0.89, "charge": -0.19, "angle_from_the_leaving_atom": 149}]}, {"point": "saddle 3", "what": "Between the two ends of its descents, H9 moves from O1 to Si3.", "unstable_mode_per_cm": "1070i", "that_mode_mostly_changes": ["O1–H9", "Si3–H9"], "free_energy_at_25_C_kJ_per_mol": {"ωB97M-V": -4.8, "PBE0-D3(BJ)": -2.9, "r²SCAN-D4": -14.5, "LC-ωPBE-D3(BJ)": 12.8, "CCSD(T)": 1.3, "ωB97M-V in C-PCM": -15.8}, "energy_without_thermal_terms_by_ωB97M-V_kJ_per_mol": -64.6, "centre": "Si2", "centre's_charge": 1.35, "centre's_neighbours": [{"atoms": "Si2–Si3", "group": "SiH₂(P), which leaves", "length_ang": 4.049, "bond_order": 0, "charge": 0.05}, {"atoms": "Si2–O1", "group": "OH", "length_ang": 1.626, "bond_order": 0.84, "charge": -0.99, "hydrogen_bonds_accepted": 1, "angle_from_the_leaving_atom": 44}, {"atoms": "Si2–O5", "group": "OH", "length_ang": 1.655, "bond_order": 0.75, "charge": -0.95, "hydrogen_bonds_accepted": 0, "angle_from_the_leaving_atom": 107}, {"atoms": "Si2–H10", "group": "H", "length_ang": 1.491, "bond_order": 0.85, "charge": -0.24, "angle_from_the_leaving_atom": 71}, {"atoms": "Si2–H11", "group": "H", "length_ang": 1.485, "bond_order": 0.88, "charge": -0.21, "angle_from_the_leaving_atom": 146}], "other_changing_bonds": [{"atoms": "O1–H9", "length_ang": 1.239, "bond_order": 0.39}, {"atoms": "Si3–H9", "length_ang": 1.843, "bond_order": 0.54}]}, {"point": "the products' complex", "molecules": "SiH₃O₂⁻ + SiH₅P + 3 H₂O", "free_energy_at_25_C_kJ_per_mol": {"ωB97M-V": -106.9, "PBE0-D3(BJ)": -84.2, "r²SCAN-D4": -100.5, "LC-ωPBE-D3(BJ)": -90.7, "CCSD(T)": -101.8, "ωB97M-V in C-PCM": -107.9}, "energy_without_thermal_terms_by_ωB97M-V_kJ_per_mol": -168.5, "centre": "Si2", "centre's_charge": 1.33, "centre's_neighbours": [{"atoms": "Si2–Si3", "group": "SiH₃(P), which leaves", "length_ang": 4.209, "bond_order": 0, "charge": 0.56}, {"atoms": "Si2–O1", "group": "OH", "length_ang": 1.669, "bond_order": 0.71, "charge": -0.95, "hydrogen_bonds_accepted": 0}, {"atoms": "Si2–O5", "group": "O", "length_ang": 1.599, "bond_order": 0.95, "charge": -1.08, "hydrogen_bonds_accepted": 2}, {"atoms": "Si2–H10", "group": "H", "length_ang": 1.492, "bond_order": 0.85, "charge": -0.24}, {"atoms": "Si2–H11", "group": "H", "length_ang": 1.5, "bond_order": 0.83, "charge": -0.26}]}], "barrier": {"at_25_C_kJ_per_mol": {"ωB97M-V": 52.3, "PBE0-D3(BJ)": 57.7, "r²SCAN-D4": 53.5, "LC-ωPBE-D3(BJ)": 55.7, "CCSD(T)": 60.6, "ωB97M-V in C-PCM": 45.7}, "range_over_the_methods_kJ_per_mol": 14.9, "that_range_as_percent_of_ωB97M-V's_barrier": 28, "by_ωB97M-V_it_runs": "from the reactants' complex to saddle 1", "its_parts_by_ωB97M-V_kJ_per_mol": {"energy_in_a_vacuum": 19.3, "the_continuum": 21.8, "zero_point_energy": 2.0, "thermal_enthalpy": -5.9, "minus_T_times_entropy": 15.2}, "the_same_rise_by_the_structures'_B3LYP-D4_kJ_per_mol": 64.9}, "rates": [{"celsius": 25, "barrier_by_ωB97M-V_kJ_per_mol": 52.3, "log10_of_the_rate_per_second_with_1_mol_per_L_of_etchant": {"ωB97M-V": 3.6, "PBE0-D3(BJ)": 2.7, "r²SCAN-D4": 3.4, "LC-ωPBE-D3(BJ)": 3.0, "CCSD(T)": 2.2, "ωB97M-V in C-PCM": 4.8}, "log10_of_the_dilute_rate_constant_from_the_separate_reactants_by_ωB97M-V_L_per_mol_s": 6.0}, {"celsius": 80, "barrier_by_ωB97M-V_kJ_per_mol": 54.5, "log10_of_the_rate_per_second_with_1_mol_per_L_of_etchant": {"ωB97M-V": 4.8, "PBE0-D3(BJ)": 4.0, "r²SCAN-D4": 4.6, "LC-ωPBE-D3(BJ)": 4.3, "CCSD(T)": 3.6, "ωB97M-V in C-PCM": 5.8}}], "net_reaction": {"about": "That bond's reaction with the neutral reagent, between separate molecules in the continuum with no explicit water, each at 1 mol/L but for water, which is pure. Against eight measured equilibria, ωB97M-V's net reactions are 28 kJ/mol (109%) too favourable for the four in which HF replaces a borate's OH, and 6 (47%) off on average for the rest.", "smiles": "O + O[SiH2][SiH2]P >> O[SiH2]O + [SiH3]P", "free_energy_at_25_C_kJ_per_mol": {"ωB97M-V": -115.6, "PBE0-D3(BJ)": -93.3, "r²SCAN-D4": -107.5, "LC-ωPBE-D3(BJ)": -100.6, "CCSD(T)": -110.3, "ωB97M-V in C-PCM": -120.8}, "energy_without_thermal_terms_by_ωB97M-V_kJ_per_mol": -99.0}, "starts_in_the_search": 9327, "series": ["SiH₂(OH) bound to a substituted Si, in which what changes is the group that leaves", "SiH₂(OH)–SiH₂PH₂ with each etchant"], "structures_ang": {"the separate cluster": ["O 2.078 0.296 0.487", "Si 1.062 -0.996 0.191", "Si -0.855 -0.260 -0.948", "P -1.782 1.517 0.136", "H 1.685 1.099 0.863", "H 1.890 -1.956 -0.581", "H 0.650 -1.643 1.468", "H -1.884 -1.332 -1.028", "H -0.531 0.183 -2.331", "H -1.768 0.896 1.415", "H -0.546 2.196 0.326"], "the reactants' complex": ["O 0.212 -0.091 -0.827", "Si 1.387 1.016 -0.828", "Si 1.878 1.714 1.371", "P 0.012 2.310 2.543", "O -1.182 -3.556 -0.536", "O -0.089 -1.675 1.255", "O -0.372 -1.877 -2.649", "O -2.268 0.808 -0.433", "H -2.221 1.284 0.409", "H 2.650 0.526 -1.470", "H 1.013 2.258 -1.582", "H 2.537 0.651 2.182", "H 2.783 2.900 1.403", "H -0.572 3.067 1.491", "H -0.711 1.124 2.240", "H -0.862 -2.971 0.187", "H -0.707 -1.218 1.846", "H -0.959 -3.044 -1.345", "H -0.129 -1.149 -1.994", "H -1.107 -1.516 -3.166", "H 0.042 -1.041 0.484", "H -1.333 0.481 -0.580"], "saddle 1": ["O 2.455 0.221 0.223", "Si 1.807 0.911 -1.158", "Si -0.145 2.175 -0.911", "P -0.968 2.049 1.215", "O 0.132 -0.754 -0.932", "O -1.790 -2.006 2.086", "O 0.864 -1.956 1.167", "O -2.430 -0.938 -0.423", "H 1.967 -0.532 0.616", "H 1.969 0.168 -2.438", "H 2.877 1.974 -1.319", "H -1.241 1.787 -1.841", "H 0.065 3.642 -1.120", "H 0.157 2.689 1.804", "H -0.512 0.736 1.496", "H -1.449 -0.805 -0.654", "H -0.827 -2.060 1.895", "H 0.248 -1.238 -1.762", "H 1.266 -2.814 0.971", "H -2.147 -1.612 1.258", "H -2.824 -0.054 -0.434", "H 0.527 -1.583 0.259"], "intermediate 1": ["O -0.185 1.641 1.245", "Si -1.328 0.571 0.255", "Si 0.249 0.468 -1.516", "P 0.947 2.502 -2.308", "O -2.442 -0.663 -0.529", "O 1.289 -2.435 1.136", "O 1.822 0.107 2.042", "O -0.996 -3.000 -0.452", "H 0.078 2.463 0.804", "H -2.334 1.673 0.128", "H -1.311 -0.340 1.435", "H 1.523 -0.213 -1.135", "H -0.235 -0.246 -2.738", "H -0.340 3.106 -2.327", "H 1.305 3.044 -1.043", "H -2.722 -0.427 -1.426", "H 1.467 -1.514 1.454", "H 2.064 -2.663 0.602", "H 1.827 0.130 3.010", "H 1.086 0.732 1.767", "H -1.540 -2.175 -0.505", "H -0.222 -2.762 0.103"], "saddle 2": ["O 0.747 -0.890 0.407", "Si -0.230 0.503 0.445", "Si -0.055 0.642 3.163", "P -1.277 2.559 3.643", "O -0.503 0.503 -1.270", "O 1.134 -2.394 -1.863", "O 1.765 0.083 -2.954", "O -1.582 -1.748 -2.330", "H 1.061 -1.161 1.282", "H 0.445 1.826 0.552", "H -1.681 0.431 0.764", "H 1.200 0.975 3.954", "H -0.727 -0.308 4.142", "H -0.630 3.396 2.688", "H -2.375 2.268 2.781", "H 0.306 0.515 -1.825", "H 1.068 -1.939 -0.990", "H 0.204 -2.370 -2.177", "H 1.671 -0.851 -2.645", "H 2.610 0.382 -2.586", "H -1.272 -0.881 -1.953", "H -1.878 -1.541 -3.229"], "intermediate 2": ["O -0.645 2.462 0.616", "Si -1.510 1.867 -0.646", "Si 0.391 -1.699 -1.442", "P 2.108 -0.177 -1.824", "O -1.968 0.293 -0.428", "O -1.986 -0.569 2.204", "O 1.673 1.247 1.180", "O 0.712 -1.134 2.184", "H 0.236 2.040 0.828", "H -0.730 1.954 -1.905", "H -2.740 2.683 -0.708", "H 0.632 -2.734 -2.530", "H 1.117 -2.439 -0.319", "H 1.600 0.455 -2.989", "H 3.132 -0.897 -2.499", "H -1.322 -0.407 -0.797", "H -2.554 -1.350 2.291", "H -2.086 -0.280 1.266", "H 2.009 0.967 0.301", "H -0.264 -0.981 2.224", "H 0.835 -1.703 1.403", "H 1.361 0.401 1.590"], "saddle 3": ["O 0.742 1.770 -0.090", "Si 0.280 2.205 -1.588", "Si 2.146 -0.965 0.103", "P 1.225 -2.207 1.815", "O -1.254 1.719 -1.976", "O -1.105 1.327 1.802", "O -1.648 -0.942 -1.674", "O -1.894 -1.177 1.023", "H 1.344 0.690 -0.013", "H 1.236 1.633 -2.579", "H 0.245 3.682 -1.731", "H 1.890 -1.908 -1.049", "H 3.643 -1.102 0.268", "H 1.677 -1.414 2.904", "H 2.173 -3.249 2.007", "H -1.441 0.745 -1.905", "H -0.434 1.551 1.097", "H -1.802 1.994 1.709", "H -2.455 -1.292 -2.080", "H -1.768 -1.072 -0.696", "H -1.141 -1.724 1.323", "H -1.658 -0.264 1.329"], "the products' complex": ["O 0.752 -0.536 -1.825", "Si 0.625 1.120 -1.656", "Si -2.551 -1.159 -0.094", "P -1.123 -1.213 1.667", "O 0.515 1.624 -0.142", "O 2.177 0.595 1.569", "O 2.671 -1.517 -0.081", "O -1.654 2.715 0.846", "H 3.576 -1.432 -0.417", "H -0.572 1.457 -2.480", "H 1.821 1.717 -2.337", "H -2.348 -2.271 -1.057", "H -3.930 -1.248 0.453", "H 0.005 -1.631 0.916", "H -1.498 -2.529 2.056", "H -2.409 0.132 -0.808", "H 1.649 0.296 2.325", "H 1.508 1.021 0.931", "H 1.450 -0.956 -1.266", "H 2.572 -0.785 0.585", "H -2.399 2.322 0.370", "H -0.837 2.278 0.446"]}, "run_times": ["search by a learned potential (OrbMol-v2) plus a model of solvation, 3 runs (11 to 22 atoms): 49 to 1,559 s each on 16 vCPUs (AMD EPYC).", "convergence of saddles, with the descents to their ends, by B3LYP-D4 in C-PCM water, in PySCF, 5 runs (22 atoms): 267 to 1,343 s each on 8 vCPUs (AMD EPYC, Intel Xeon).", "relaxation of the lowest candidates by B3LYP-D4 in C-PCM water, in PySCF, 4 runs (22 atoms): 209 to 462 s each on 8 vCPUs (AMD EPYC, Intel Xeon).", "vibrations by B3LYP-D4 in C-PCM water, in PySCF, 7 runs (22 atoms): 352 to 660 s each on 16 vCPUs (AMD EPYC, Intel Xeon).", "def2-TZVPD single points in PySCF, in four functionals in SMD water, and in ωB97M-V also in C-PCM and a vacuum, 14 runs (3 to 22 atoms): 18 to 642 s each on 4 vCPUs (AMD EPYC, Intel Xeon).", "relaxation of the lowest candidates by B3LYP-D4 in C-PCM water, in PySCF, 5 runs (3 to 11 atoms): 17 to 108 s each on 4 vCPUs (AMD EPYC).", "vibrations by B3LYP-D4 in C-PCM water, in PySCF, 5 runs (3 to 11 atoms): 7 to 154 s each on 4 vCPUs (AMD EPYC).", "search by a learned potential (OrbMol-v2) plus a model of solvation, 3 runs (3 to 7 atoms): 10 to 135 s each on 4 vCPUs (AMD EPYC)."]}